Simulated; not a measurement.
{"formula": "CaCuSF", "space_group": "P4/nmm", "property": "lattice thermal conductivity", "of": {"temperature_K": 300}, "method": {"name": "the phonons' Boltzmann equation with three-phonon, four-phonon and isotope scattering, and wave-like tunnelling between branches, on forces from r²SCAN", "program": "The DFT code, phono3py 4.13 and FourPhonon 1.3, with our own scripts for the force constants", "known_error": "In our tests near 300 K, some in PBEsol, crystals that were too anharmonic for this method or had imaginary modes came out at 0.3 to 4 times the measured value."}, "notes": ["The crystal is taken as perfectly ordered, and any mixing of its elements on one kind of site, as in a solid solution, would usually lower the conductivity, and greatly if their masses differ widely.", "Wavevectors q are in the reciprocal axes of the conventional cell.", "The remaining notes are on the crystal's structure and ground state.", "r²SCAN puts Cu's and Ag's filled d levels too high, so such a compound's gap is typically 0.6 to 1.1 eV too narrow, and can close."], "caution": "Some of these results are doubtful; see the notes after them.", "structure": {"origin_choice": 2, "cell": {"a": 3.784, "c": 8.382}, "sites": [["Ca", "2c", 0.25, 0.25, 0.3402], ["Cu", "2a", 0.75, 0.25, 0], ["S", "2c", 0.25, 0.25, 0.8247], ["F", "2b", 0.75, 0.25, 0.5]], "relaxed_in": "r²SCAN", "starting_structure": "a calculated one, made by putting other elements into a structure from the Materials Project or the Crystallography Open Database and relaxing it with the learned potential PET-OMat"}, "values": {"conductivity_W_per_m_K": null}, "ground_state": {"method": "r²SCAN", "program": "dft", "energy_above_hull_meV_per_atom": 3, "magnetic_order": "none"}, "notes_on_the_results": {"notes": ["The conductivity isn't settled, since at 300 K the calculated widths of its phonons are on average 8.1% of their frequencies, and we trust this perturbation theory only up to 8%. Without four-phonon scattering, whose calculated rates are unsure once they are so high, the mean width would be 4.9%. The fitted force constants give no imaginary phonon.", "The solution itself came to 2.00 W/(m K), as a mean over directions. That and the figures below may be far off, and count as no values. In our tests, crystals that were too anharmonic mostly came out at 0.4 to 0.9 times their measured conductivities, but CuI at 4 times. The force constants were fitted to the forces in 90 randomly displaced supercells, with Born charges found by perturbation theory with r²SCAN.", "By direction, the solution came to 2.51 W/(m K) in the plane of a and b, and 0.98 along c.", "The heat capacity is 2.52 MJ/(m³ K). In displacements as large as classical thermal motion's, the cubic forces are 23% of the harmonic ones. The strongest bonds set that figure, which says little of a loosely held atom. Over all the modes, most of which carry little heat, the phonons' widths are on average 8.1% of their frequencies, and would be 4.9% without four-phonon scattering. Four-phonon collisions make 23% of the scattering of those that carry the heat.", "Half of the heat is carried by phonons below 136 cm⁻¹, and nine tenths below 329, in a spectrum that reaches 452. Half is carried by free paths of over 2.9 nm, in modes that hold 4.9% of the heat capacity. Half is carried by phonons that are faster than 2.3 km/s, and half by those that live longer than 1.3 ps. These medians follow whichever modes still carry the heat, so more scattering can raise them. Those figures are of the mean over directions. In the worst one, half of the heat is carried by modes that hold 0.08% of the heat capacity, and the carriers' velocities have a median component that way of 2.4 km/s, and their lifetimes a median of 7.4 ps. In the best, those are 4.3%, 1.8 km/s and 1.2 ps.", "By frequency, in steps of 50 cm⁻¹ from zero, the shares of the heat are 29, 12, 16, 11, 8, 9, 7 and 6%, with 1% above 400. By branch, counted from the lowest at each wavevector, the first 6 carry 10, 17, 11, 1, 2 and 0%, and the other 18 together 58%.", "These are the 8 modes with the largest shares of the heat on this mesh of 1,183 wavevectors, each with its number of equivalent wavevectors, its frequency, speed and lifetime, and their joint share: branch 3 at q = (0, 0, 1/7), ×2, 29 cm⁻¹, 5.0 km/s, 29 ps, 3.8%; branch 2 at q = (1/13, 0, 1/7), ×8, 26 cm⁻¹, 2.8 km/s, 21 ps, 3.5%; branch 3 at q = (1/13, 0, 0), ×4, 39 cm⁻¹, 5.0 km/s, 8.3 ps, 2.9%; branch 2 at q = (1/13, 0, 0), ×4, 21 cm⁻¹, 3.1 km/s, 14 ps, 1.9%; branch 3 at q = (1/13, 0, 1/7), ×8, 47 cm⁻¹, 4.3 km/s, 4.0 ps, 1.6%; branch 1 at q = (1/13, 1/13, 1/7), ×8, 31 cm⁻¹, 2.7 km/s, 10 ps, 1.5%; branch 1 at q = (1/13, 0, 1/7), ×8, 24 cm⁻¹, 2.6 km/s, 7.2 ps, 1.1%; branch 1 at q = (1/13, 1/13, 0), ×4, 30 cm⁻¹, 3.1 km/s, 9.4 ps, 1.0%. The modes nearest Γ also stand for the longer waves that the mesh misses, so their shares, and those of the lowest frequencies, depend on the mesh. The four-phonon rates are sampled at random, so the lifetime and share of a mode that is scattered mostly that way can be far off.", "It would be 34% higher without four-phonon scattering, 1% higher with one isotope of each element, and 1% lower by relaxation times, which treat every collision as resisting the flow. Tunnelling between modes gives 15% of it, or 0.30 W/(m K), which is left out of the shares of the heat above. Our own correction for the longest sound waves, which phono3py's mesh samples poorly, gives 7% of the conductivity. In grains of 100 nm, whose walls scatter every phonon, it is 1.82 W/(m K), or 91% as much. That includes 0.31 W/(m K) of tunnelling, which was calculated again with the walls' scattering added to the modes' widths. Of the heat in those grains, tunnelling aside, half is carried below 145 cm⁻¹ and nine tenths below 332, and the lowest three branches carry 32%. With tunnelling, the conductivity within such a grain is 2.35 W/(m K) along a, 2.35 along b and 0.76 along c. Tunnelling isn't calculated again for the mean values without four-phonon scattering and with one isotope of each element, but is held at 0.30 W/(m K).", "By the fitted force constants, the lowest optical mode at Γ is 73 cm⁻¹, moving the atoms mostly perpendicular to c, with 54% of its kinetic energy on Cu, 30% on Ca and 15% on F; and the lowest mode of the waves that double the cell, at Z, is 46 cm⁻¹, moving the atoms mostly perpendicular to c, with 88% of its kinetic energy on Cu and 11% on S. A mode can be low because its atoms are heavy, so these shares needn't show which atom is held most loosely.", "At 300 K its phonons are strongly damped. Heat then also shifts their frequencies, which is left out, and can change the value by a third or more.", "A separate calculation of its harmonic spectrum, by frozen waves, found no imaginary mode at its own wavevectors."]}, "run_times": {"this_property": ["Drawing of randomly displaced supercells: 1 s on 4 vCPUs (AMD EPYC).", "r²SCAN single point, 94 runs: from 9 s (24 atoms, 12 k-points) to 19 s (40 atoms, 2×2×2 k-mesh) on 4 vCPUs (AMD EPYC), summing to 24 min.", "r²SCAN DFPT permittivity and Born charges with their ground state (8 atoms, 128 k-points, further k-points of its own for the field's response): 44 s on 4 vCPUs (AMD EPYC).", "phono3py and FourPhonon, phonon Boltzmann transport with three-phonon scattering and randomly sampled four-phonon processes, after a fit of force constants to given forces (8 atoms, 1,183 three-phonon q-points): 2.7 min on 16 vCPUs (AMD EPYC).", "Together these used 2.3 vCPU-hours."]}}